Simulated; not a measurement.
{"formula": "CaAg2GeF8", "space_group": "P2/m", "property": "band gap", "method": {"name": "HSE06, without phonons or spin–orbit coupling, but for the values that name the coupling", "program": "dft", "known_error": "In our tests on 80 compounds of Cu or Ag, HSE06 missed the measured gap by 0.35 eV on average, and was usually too narrow."}, "notes": ["Coordinates of k are in the reciprocal axes of the conventional cell."], "values": {"band_gap_eV": 3.68, "gap_type": "indirect, but nearly direct", "valence_top_at": "zone-boundary point k = (0.5, 0, 0)", "conduction_bottom_at": "Γ", "least_direct_gap_eV": 3.7, "least_direct_gap_at": "Γ", "band_gap_with_spin_orbit_eV": 3.64}, "structure": {"cell": {"a": 4.639, "b": 6.728, "c": 5.682, "beta": 93.51}, "sites": [["Ag", "2i", 0, 0.2645, 0], ["Ca", "1g", 0.5, 0, 0.5], ["Ge", "1h", 0.5, 0.5, 0.5], ["F", "2m", 0.119, 0, 0.2562], ["F", "2n", 0.1779, 0.5, 0.312], ["F", "4o", 0.3626, 0.3023, 0.6807]], "relaxed_in": "r²SCAN", "starting_structure": "a calculated one from the Alexandria database"}, "ground_state": {"method": "r²SCAN", "program": "dft", "energy_above_hull_meV_per_atom": 81, "band_gap_eV": 2.17, "magnetic_order": "none"}, "notes_on_the_results": {"notes": ["The gap with spin–orbit coupling is HSE06's, less the 0.04 eV that the coupling takes from the gap in r²SCAN on this structure."]}, "run_times": {"this_property": ["HSE06 single point with band energies (12 atoms, 60 k-points, bands at 7 k-points): 28 s on 16 vCPUs (AMD EPYC).", "r²SCAN+SOC single point with band energies (12 atoms, 48 k-points, with a search for the band edges over many further k-points): 15 s on 16 vCPUs (AMD EPYC).", "Together these used 11 vCPU-minutes.", "Of these, the runs added for a study of the band edges with spin–orbit coupling (methods run: r²SCAN+SOC) used 4.0 vCPU-minutes.", "A calculation may also rest on runs that weren't added for it."]}}